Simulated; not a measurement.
{"formula": "CrPd12Au3", "space_group": "P4/mmm", "property": "relaxed structure and formation energy", "method": {"name": "r²SCAN", "program": "dft", "known_error": "On magnetic metals in our tests, it missed measured formation enthalpies by 0.08 eV per atom and volumes by 2% on average. Its competing phases and elements may have used any of our builds. Put on one zero, their energies agreed within 0.13 meV per atom in nine of ten, but about one magnetic run in fifty ended in another state."}, "notes": ["A learned potential took the relaxation's first steps, and DFT finished it. No distortion of lower symmetry was looked for, except any that an order of spins or orbitals brings, so the crystal may be unstable against one.", "The values with spin–orbit coupling rest on a further run, with no atom moved and the spins started along c. All the others leave it out.", "The hull is built from a list of measured and predicted phases of these elements, in the same method. Most of those were relaxed by a learned potential and then loosely by DFT, which in a few left the potential's cell as it was.", "In our tests the cohesive energies of 22 transition metals missed by 0.4 eV per atom on average, and a compound carries its elements' errors in proportion.", "The states at the Fermi level are averaged over about 0.1 eV.", "A label such as Pd1 counts that element's sites, in the structure's order.", "The formation energy is relative to antiferromagnetic bcc Cr, fcc Pd (ferromagnetic in r²SCAN, unlike the real metal; the moments lower that metal by about 10 meV per Pd atom) and fcc Au.", "Our list of phases has no other structure of this formula, so none was compared.", "r²SCAN puts the magnetic metals Cr, Fe and Co too low in energy beside many of their compounds, so one that has been made can seem unstable, most of all where that element is among its competing phases. In our tests, the formation energies of CoSb, Co₂P, Zr₂Co, HfCo₂, FeGe, FeSi and Cr₃Si lay about 0.1 to 0.2 eV per atom above measured ones, but those of Pt's alloys with Cr or Fe (CrPt₃, FePt, FePt₃ and Fe₃Pt) lay about as far below.", "r²SCAN can give a metal moments that are too large, or that the real one lacks, and can choose the wrong order."], "structure": {"cell": {"a": 3.944, "c": 15.769}, "sites": [["Cr", "1a", 0, 0, 0], ["Pd", "1c", 0.5, 0.5, 0], ["Pd", "1d", 0.5, 0.5, 0.5], ["Pd", "2h", 0.5, 0.5, 0.2463], ["Pd", "4i", 0, 0.5, 0.1191], ["Pd", "4i", 0, 0.5, 0.3736], ["Au", "1b", 0, 0, 0.5], ["Au", "2g", 0, 0, 0.247]], "relaxed_in": "r²SCAN", "before_relaxation": {"source": "a calculated one from the Alexandria database", "space_group": "P4/mmm", "cell": {"a": 3.979, "c": 15.894}, "sites": [["Cr", "1a", 0, 0, 0], ["Pd", "1c", 0.5, 0.5, 0], ["Pd", "1d", 0.5, 0.5, 0.5], ["Pd", "2h", 0.5, 0.5, 0.2459], ["Pd", "4i", 0, 0.5, 0.1179], ["Pd", "4i", 0, 0.5, 0.3732], ["Au", "1b", 0, 0, 0.5], ["Au", "2g", 0, 0, 0.2461]]}}, "values": {"formation_energy_eV_per_atom": -0.084, "energy_above_hull_meV_per_atom": 1, "cohesive_energy_eV_per_atom": 4.02, "band_gap_eV": 0.0, "states_at_fermi_level_per_eV_per_atom": 1.32, "unenhanced_sommerfeld_coefficient_mJ_per_K2_per_mol_of_atoms": 3.12, "density_g_per_cm3": 13.0, "volume_Å3_per_atom": 15.33, "magnetic_order": "antiferromagnetic", "kind_of_order_is_decided_in_this_method": true, "net_moment_μB_per_formula_unit": 0.0, "formation_energy_with_spin_orbit_eV_per_atom": -0.089, "band_gap_with_spin_orbit_eV": 0.0, "states_at_fermi_level_with_spin_orbit_per_eV_per_atom": 1.4, "dimensions_of_bonding": 3, "is_polar": false, "nearest_neighbours_Å": {"Cr–Pd": 2.72, "Pd–Pd": 2.72, "Pd–Au": 2.79}, "neighbours": {"Cr": "12 Pd (8 at 2.72 and 4 at 2.79 Å) [cuboctahedron]", "Pd1": "8 Pd at 2.72 Å and 4 Cr at 2.79 Å [cuboctahedron]", "Pd2, Pd3 and Pd5": "4 Au at 2.79 to 2.81 Å and 8 Pd at 2.79 to 2.81 Å [cuboctahedron]", "Pd4": "2 Cr at 2.72 Å, 8 Pd (2 at 2.72, 4 at 2.79 and 2 at 2.81 Å) and 2 Au at 2.82 Å [cuboctahedron]", "Au1 and Au2": "12 Pd at 2.79 to 2.82 Å [cuboctahedron]"}, "shortest_distances_of_other_pairs_Å": {"Cr–Au": 3.9, "Cr–Cr": 3.94, "Au–Au": 3.94}, "lowest_mixture_of_other_formulas": [{"formula": "Pd3Au", "space_group": "Pm-3m", "share_of_atoms": 0.5, "formation_energy_eV_per_atom": -0.055, "structure_is_from": "the Materials Project"}, {"formula": "CrPd6Au", "space_group": "P4/mmm", "share_of_atoms": 0.5, "formation_energy_eV_per_atom": -0.115, "structure_is_from": "Alexandria"}], "energy_above_that_mixture_meV_per_atom": 1}, "run_times": {"relaxation_and_ground_state": ["The learned potential PET-OMat, first guess at the structure, which DFT may not use (16 atoms): 8 s on 4 vCPUs (Intel Xeon).", "r²SCAN single point (16 atoms, 32 k-points, spin-polarised): 3.2 min on 4 vCPUs (AMD EPYC).", "r²SCAN relaxation, 3 runs (spin-polarised): from 39 s (16 atoms, 196 k-points, 5 steps) to 1.9 min (32 atoms, 324 k-points, 4 steps) on 16 vCPUs, summing to 3.8 min.", "r²SCAN single point, 9 runs (spin-polarised): from 13 s (16 atoms, 200 k-points, light settings) to 64 s (32 atoms, 324 k-points) on 16 vCPUs (AMD EPYC), summing to 4.5 min.", "r²SCAN single point (16 atoms, 196 k-points, spin-polarised, light settings): 34 s on 4 vCPUs (AMD EPYC).", "r²SCAN single point with band energies (32 atoms, 324 k-points, bands at 65 k-points, spin-polarised): 83 s on 16 vCPUs (AMD EPYC).", "r²SCAN single point with density of states (32 atoms, 49 k-points, 392-point k-mesh for the density of states, spin-polarised): 55 s on 16 vCPUs (AMD EPYC).", "r²SCAN+SOC single point with density of states (32 atoms, 49 k-points, 392-point k-mesh for the density of states): 7.5 min on 16 vCPUs (Intel Xeon).", "Together these used 5.1 vCPU-hours."]}}